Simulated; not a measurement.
{"formula": "HfRuSi", "space_group": "Ima2", "property": "relaxed structure and formation energy", "method": {"name": "r²SCAN", "program": "dft", "known_error": "On alloys and other crystals with few anions or none in our tests, it missed measured formation enthalpies by 0.05 eV per atom and volumes by 1.5% on average. Its competing phases and elements may have used one too. Put on one zero, their energies agreed within 0.13 meV per atom in nine of ten, but about one magnetic run in fifty ended in another state."}, "notes": ["A learned potential took the relaxation's first steps, and DFT finished it. No distortion of lower symmetry was looked for, except any that an order of spins or orbitals brings, so the crystal may be unstable against one.", "The values with spin–orbit coupling rest on a further run, with no atom moved. All the others leave it out.", "The hull is built from a list of measured and predicted phases of these elements, in the same method. Most of those were relaxed by a learned potential and then loosely by DFT, which in a few left the potential's cell as it was.", "In our tests the cohesive energies of 22 transition metals missed by 0.4 eV per atom on average, and a compound carries its elements' errors in proportion.", "The states at the Fermi level are averaged over about 0.1 eV.", "A label such as Hf1 counts that element's sites, in the structure's order.", "The formation energy is relative to hcp Hf, hcp Ru and diamond Si."], "values": {"formation_energy_eV_per_atom": -0.994, "energy_above_hull_meV_per_atom": 0, "cohesive_energy_eV_per_atom": 6.77, "band_gap_eV": 0.0, "states_at_fermi_level_per_eV_per_atom": 0.32, "unenhanced_sommerfeld_coefficient_mJ_per_K2_per_mol_of_atoms": 0.76, "density_g_per_cm3": 11.0, "volume_Å3_per_atom": 15.48, "magnetic_order": "none", "formation_energy_with_spin_orbit_eV_per_atom": -0.996, "band_gap_with_spin_orbit_eV": 0.0, "states_at_fermi_level_with_spin_orbit_per_eV_per_atom": 0.32, "dimensions_of_bonding": 3, "is_polar": true, "nearest_neighbours_Å": {"Ru–Si": 2.45, "Hf–Si": 2.7}, "neighbours": {"Hf1": "5 Si (2 at 2.70, 2 at 2.71 and 1 at 2.74 Å), 6 Ru (2 at 2.89, 2 at 2.94 and 2 at 3.14 Å) and 3 Hf (1 at 3.31, 1 at 3.41 and 1 at 3.43 Å)", "Hf2": "5 Si (2 at 2.70, 2 at 2.71 and 1 at 2.72 Å), 6 Ru (2 at 2.89, 2 at 3.11 and 2 at 3.26 Å) and 4 Hf (1 at 3.31, 2 at 3.39 and 1 at 3.43 Å)", "Hf3": "5 Si (4 at 2.71 and 1 at 2.88 Å), 6 Ru (2 at 2.84, 2 at 2.87 and 2 at 2.92 Å) and 6 Hf at 3.41 to 3.68 Å", "Ru1": "4 Si (2 at 2.50 and 2 at 2.56 Å), 2 Ru at 2.84 Å and 6 Hf (2 at 2.89, 2 at 2.92 and 2 at 3.11 Å)", "Ru2": "4 Si at 2.45 to 2.54 Å, 6 Hf at 2.84 to 3.26 Å and 2 Ru at 2.84 and 2.86 Å", "Si1": "6 Ru (2 at 2.45, 2 at 2.48 and 2 at 2.50 Å) and 3 Hf (1 at 2.72, 1 at 2.74 and 1 at 2.88 Å)", "Si2": "3 Ru (1 at 2.53, 1 at 2.54 and 1 at 2.56 Å) and 6 Hf (2 at 2.70 and 4 at 2.71 Å)"}, "shortest_distances_of_other_pairs_Å": {"Si–Si": 3.58}, "lowest_mixture_of_other_formulas": [{"formula": "Hf2RuSi2", "space_group": "P4/mbm", "share_of_atoms": 0.556, "formation_energy_eV_per_atom": -0.924, "structure_is_from": "OQMD"}, {"formula": "Ru2HfSi", "space_group": "Fm-3m", "share_of_atoms": 0.444, "formation_energy_eV_per_atom": -0.844, "structure_is_from": "the Materials Project"}], "energy_above_that_mixture_meV_per_atom": -105}, "structure": {"cell": {"a": 7.336, "b": 11.441, "c": 6.638}, "sites": [["Hf", "4b", 0.25, 0.003, 0], ["Hf", "4b", 0.25, 0.2193, 0.3576], ["Hf", "4b", 0.25, 0.6973, 0.8804], ["Ru", "4a", 0, 0, 0.3354], ["Ru", "8c", 0.0263, 0.6237, 0.2051], ["Si", "4b", 0.25, 0.0236, 0.5889], ["Si", "8c", 0.0057, 0.6675, 0.5795]], "relaxed_in": "r²SCAN", "before_relaxation": {"source": "a calculated one from the Materials Project", "space_group": "Ima2", "cell": {"a": 7.328, "b": 11.428, "c": 6.639}, "sites": [["Hf", "4b", 0.25, 0.0031, 0], ["Hf", "4b", 0.25, 0.22, 0.3564], ["Hf", "4b", 0.25, 0.697, 0.8804], ["Ru", "4a", 0, 0, 0.335], ["Ru", "8c", 0.0272, 0.6239, 0.2053], ["Si", "4b", 0.25, 0.0245, 0.5898], ["Si", "8c", 0.0059, 0.6675, 0.5794]]}}, "notes_on_the_results": {"notes": ["Another structure of this formula, one from the Materials Project in space group P-62m, lies 12 meV per atom above the crystal.", "The relaxed crystal is itself among the listed phases, one from the Materials Project, and the Materials Project or the COD lists a sample in its space group.", "No lower state came from starting with parallel or opposed spins."]}, "run_times": {"relaxation_and_ground_state": ["r²SCAN single point, 2 runs (18 atoms): 28 s (128 k-points, light settings) and 38 s (32 k-points, spin-polarised) on 4 vCPUs (AMD EPYC).", "r²SCAN single point, 9 runs: from 20 s (18 atoms, 128 k-points, spin-polarised, light settings) to 2.0 min (36 atoms, 64 k-points, spin-polarised, light settings) on 16 vCPUs (AMD EPYC), summing to 6.8 min.", "r²SCAN relaxation (18 atoms, 144 k-points, 7 steps): 35 s on 16 vCPUs (AMD EPYC).", "r²SCAN single point with band energies (18 atoms, 180 k-points, bands at 141 k-points): 44 s on 16 vCPUs (AMD EPYC).", "r²SCAN single point with density of states (18 atoms, 75 k-points, 600-point k-mesh for the density of states): 25 s on 16 vCPUs (AMD EPYC).", "r²SCAN+SOC single point with density of states (18 atoms, 75 k-points, 600-point k-mesh for the density of states): 99 s on 16 vCPUs (AMD EPYC).", "Together these used 2.8 vCPU-hours."]}}